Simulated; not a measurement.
{"formula": "NbS2ICl", "space_group": "P-1", "property": "one free layer's structure and bands, and the energy to peel it off the crystal", "method": {"name": "r²SCAN+rVV10, with HSE06 for the gap that is marked so", "program": "dft", "known_error": "In our tests its exfoliation energies lay within the wide scatter of measurements for three crystals and 35% under the one measurement for a fourth, the gaps of 11 monolayers were on average a fifth narrower than tunnelling spectra give on a substrate (which itself narrows them), and the ionisation energies of three dichalcogenides were within 0.15 eV of the usual values on a substrate, so that with the narrow gaps their affinities came out 0.4 to 0.6 eV too large, while wide-gap BN's ionisation energy was 1.5 eV too small. Those tests were all without HSE06."}, "notes": ["Here k is in the reciprocal vectors of the layer's cell.", "The layer's other figures leave out spin–orbit coupling.", "The shortest contact between the crystal's layers is S–S.", "The layer was relaxed with about 14 Å of vacuum between its images, keeping its symmetry, and wasn't tested for distortions or unstable vibrations. Its cell is converged to about 0.3% by its stress, with any steps made between relaxations in fixed cells.", "The space group and the ground state are the bulk crystal's, as are the sizes of the errors in the later notes, though their warnings about the method hold for the layer too.", "The remaining notes are on the crystal's structure and ground state.", "The gap in r²SCAN+rVV10 is typically 20 to 30% too narrow, by our tests."], "caution": "Some of these results are doubtful; see the notes after them.", "values": {"exfoliation_energy_meV_per_Å2": 14.9, "exfoliation_energy_meV_per_atom": 57, "layer_band_gap_eV": 1.78, "layer_gap_is_direct": null, "layer_least_direct_gap_eV": 1.87, "layer_least_direct_gap_at": "k = (0.5, 0)", "layer_band_gap_hse06_eV": 2.48, "layer_band_gap_with_spin_orbit_eV": 1.76, "layer_ionisation_energy_eV": 5.78, "layer_electron_affinity_eV": 3.99, "layer_magnetic_order": "none", "layer_thickness_between_outermost_nuclei_Å": 4.06, "layer_strain_when_freed_percent": {"least": -0.4, "greatest": 0.3}, "layer_spacing_in_the_crystal_Å": 6.57, "shortest_contact_between_layers_Å": 3.52}, "structure": {"free_layer": {"layer_group_in_its_standard_setting": "p-1", "cell": {"a": 6.438, "b": 6.729, "gamma": 117.92}, "columns": ["element", "x", "y", "height_Å"], "atoms": [["Nb", 0.2513, 0.613, -0.003], ["Nb", 0.7487, 0.387, 0.003], ["S", 0.9969, 0.532, -2.028], ["S", 0.0021, 0.7747, -0.827], ["S", 0.9979, 0.2253, 0.827], ["S", 0.0031, 0.468, 2.028], ["I", 0.5979, 0.9854, -1.717], ["I", 0.4021, 0.0146, 1.717], ["Cl", 0.4154, 0.4015, -1.434], ["Cl", 0.5846, 0.5985, 1.434]], "relaxed_in": "r²SCAN+rVV10"}, "bulk_crystal": {"cell": {"a": 6.456, "b": 6.808, "c": 7.129, "alpha": 87.34, "beta": 68.91, "gamma": 60.71}, "sites": [["Nb", "2i", 0.1377, 0.1127, 0.4998], ["S", "2i", 0.1203, 0.9735, 0.1912], ["S", "2i", 0.2093, 0.7487, 0.6296], ["I", "2i", 0.2394, 0.4377, 0.2389], ["Cl", "2i", 0.3791, 0.1404, 0.7154]], "relaxed_in": "r²SCAN+rVV10", "starting_structure": "a calculated one, made by putting other elements into a structure from the Materials Project or the Crystallography Open Database and relaxing it with the learned potential PET-OMat"}}, "ground_state": {"method": "r²SCAN+rVV10", "program": "dft", "energy_above_hull_meV_per_atom": 6, "magnetic_order": "none"}, "notes_on_the_results": {"notes": ["The layer's gap comes out indirect, with its valence top at k = (0, 0.5) and its conduction bottom at k = (0.5, 0), but by under 0.1 eV, too little for the method to settle.", "In HSE06, by the DFT code, at the same positions and without spin–orbit coupling, the layer's gap is 2.48 eV, indirect by 0.11 eV. The crystal's gap in HSE06 is 2.31 eV.", "In the DFT code's r²SCAN+rVV10, the layer's gap is 1.76 eV with spin–orbit coupling and 1.78 eV without."]}, "run_times": {"this_property": ["r²SCAN+rVV10 single point, 12 runs (10 atoms): from 18 s (80 k-points) to 31 s (16 k-points, cell with vacuum) on 4 vCPUs (Intel Xeon), summing to 4.5 min.", "r²SCAN+rVV10 single point (10 atoms, 80 k-points): 6 s on 16 vCPUs (AMD EPYC).", "r²SCAN+rVV10 relaxation in a fixed cell, 5 runs (10 atoms, 16 k-points, cell with vacuum): from 8 s (6 steps) to 16 s (4 steps) on 16 vCPUs, summing to 49 s.", "r²SCAN+rVV10 single point with band energies, 6 runs (10 atoms, 16 k-points, cell with vacuum): from 7 s (bands at 17 k-points) to 23 s (bands at 67 k-points) on 16 vCPUs, summing to 81 s.", "HSE06 single point with band energies (10 atoms, 16 k-points, bands at 3 k-points, cell with vacuum): 36 s on 32 vCPUs (Intel Xeon).", "HSE06 single point with band energies (10 atoms, 48 k-points, bands at 4 k-points): 13 s on 16 vCPUs (AMD EPYC).", "r²SCAN+rVV10+SOC single point with band energies (10 atoms, 9 k-points, bands at 14 k-points, cell with vacuum): 12 s on 16 vCPUs (AMD EPYC).", "Together these used 80 vCPU-minutes."]}}